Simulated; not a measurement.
{"formula": "UMn2", "space_group": "Fd-3m", "property": "plasma frequency and Fermi velocity", "method": {"name": "r²SCAN", "program": "The DFT code and BoltzTraP2 26.3.1", "known_error": "In our tests on 28 metals, its plasma frequencies missed the measured ones by 13% in the median and were mostly too high, most of all in the magnets Fe and FeSn, at 1.7 and 2.6 times the measured."}, "notes": ["BoltzTraP2 interpolated the bands from 84 irreducible k-points. The sums over the Fermi surface are at 300 K, without spin–orbit coupling. The plasma frequency is Drude's, unscreened. All electrons are taken to have one mean free path λ, which isn't calculated. Correlations that make electrons heavier are left out.", "In reality an actinide's 5f bands are much changed by spin–orbit coupling and by correlation, which are left out, so these figures are only a rough guide wherever those bands reach the Fermi level.", "These are the figures of the magnetic order that is given, and can change much with that order.", "The remaining notes are on the crystal's structure and ground state.", "A partly filled 5f shell has several states in r²SCAN, and a calculation can end in one that is up to 0.1 eV per atom above the lowest, with another gap and another ranking of the magnetic orders. In our tests, r²SCAN's volumes for metals with moments on uranium ran from 4% too small to 7% too large.", "DFT can miss strong correlation in the 5f bands of uranium, so the real states at the Fermi level may be quite different.", "r²SCAN can give a metal moments that are too large, or that the real one lacks, and can choose the wrong order.", "r²SCAN's large moments on Mn made several metals' volumes over 5% too large in our tests."], "caution": "The crystal's structure or ground state is in some doubt; see the notes after the results.", "structure": {"origin_choice": 2, "cell": {"a": 7.313}, "sites": [["U", "8a", 0.125, 0.125, 0.125], ["Mn", "16d", 0.5, 0.5, 0.5]], "relaxed_in": "r²SCAN", "starting_structure": "a measured one from the Crystallography Open Database"}, "values": {"plasma_frequency_eV": 2.88, "rms_fermi_velocity_1e5_m_per_s": 2.24, "resistivity_times_mean_free_path_1e-16_ohm_m2": 14.9, "spin_polarisation_of_current_percent": -7}, "ground_state": {"method": "r²SCAN", "program": "dft", "energy_above_hull_meV_per_atom": 121, "magnetic_order": "ferrimagnetic"}, "notes_on_the_results": {"notes": ["The mean plasma frequency is 1.96 eV for the majority spin and 2.11 eV for the minority spin, which add in squares. In these sums the two spins have 0.22 and 0.82 states per eV and atom, with root-mean-square velocities of 3.34 and 1.84 × 10⁵ m/s. With one relaxation time, the current's spin polarisation is 7%, in favour of the minority spin.", "The remaining notes are on the crystal's structure and ground state.", "Its volume ends 6% larger than in the measured structure from which it began, which is beyond the usual error.", "The ground state's moments on uranium are the spins alone, without the orbital moments that spin–orbit coupling brings. The real moments on uranium, and their order, may be quite different, and in many such metals they vanish."]}, "run_times": {"this_property": ["r²SCAN single point with band energies, 2 runs (6 atoms, 1,024 k-points, spin-polarised): 17 s (bands at 35 k-points) and 22 s (bands at 84 k-points) on 4 vCPUs (AMD EPYC).", "r²SCAN single point with band energies (6 atoms, 1,024 k-points, bands at 320 k-points, spin-polarised): 25 s on 16 vCPUs (Intel Xeon).", "BoltzTraP2, band interpolation and Boltzmann transport, 2 runs (6 atoms, 20 bands): 11 s (35 irreducible k-points) and 11 s (84 irreducible k-points) on 4 vCPUs (AMD EPYC).", "Together these used 11 vCPU-minutes."]}}